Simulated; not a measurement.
{"property": "adsorption energy", "adsorbate": "SF6", "adsorbate_name": "sulfur hexafluoride", "adsorbate_formula": "F6S", "surface": "bare NiSi(010), in the setting Pnma, whose b is the shortest axis", "series": ["Adsorption of fluorinating gases on bare NiSi(010), in the setting Pnma, whose b is the shortest axis, changing the gas", "Adsorption of compounds of S on bare NiSi(010), in the setting Pnma, whose b is the shortest axis, changing the ligands", "Adsorption of the compounds MF6 on bare NiSi(010), in the setting Pnma, whose b is the shortest axis, changing the central atom M", "Adsorption of SF6 on bare silicides and aluminides, changing the compound"], "definition": "The energy of the slab with one adsorbate, less those of the relaxed clean slab and the free adsorbate, so that a negative one means binding. It has no zero-point, thermal or spin–orbit term.", "method": "Plane-wave PAW DFT, with a dipole correction and Gaussian smearing of 0.2 eV, extrapolated to none. r²SCAN+rVV10 relaxed the slabs at a cutoff of 570 eV with a shifted 2×2 mesh, and their energies are single points with a shifted 3×3 mesh. rev-vdW-DF2 and vdW-DF2 each relaxed the lowest structure and its references again, with no search of its own (so a looser form may be lower in it) and with the slab scaled to its own lattice, at 510 eV (570 for vdW-DF2). The free adsorbate is in a box, at Γ with 0.01 eV of smearing. The DFT code's cutoffs are the middle of a smooth edge, and its single points have its search for lower electronic states. The slab's runs have no spin.", "slab": "The slab was cut from the bulk crystal, with 5 atomic layers. The lowest 2 are held at the bulk's places. Its cell has 40 Ni and 40 Si, and one adsorbate on one side, which is 0.89 per nm².", "search": "The learned potential PET-MAD with D3 and another learned potential proposed poses from 240 starts and 48 further moves. DFT took a few steps in 13 trials, and went on to relax 5. The search was for the whole molecule, and didn't look for its reactions, whose products may lie much lower. Starts were put in contact, so a barrier may lie between the gas and a structure here.", "known_errors": "This sort of face wasn't checked against measurements. On others r²SCAN+rVV10 mostly bound small adsorbates too strongly, with mean errors of 23% for atoms, radicals and CO on bare metals, 31% for other molecules there and 41% on bare conducting compounds. Against the RPA on its own structures, on Cu, Ru, Mo and TiN, r²SCAN+rVV10 bound molecules more strongly by 0.42 eV on average (44%, in 38 cases), and atoms and radicals by 0.45 eV (12%, in 17). rev-vdW-DF2 did so by 21% and 13%. In 70 random cases, two searches that were at least as thorough as this one differed by over 0.05 eV in five (by up to 1.2 eV, or about 50%), and in a sixth only one of them found a minimum with the molecule whole. So a lower structure is missed in a few per cent or more. In 25 cases, 1.3 to 2 times the area moved the energy by 0.02 eV on average (1%), and 0.19 at most. On ten metallic faces two more held layers moved CO's and O's energies by 0.06 eV on average (2%), and by 0.13 at most.", "notes": ["This five-layer slab takes a (1×2) distortion of up to 0.5 Å, which is calculated and not a measured one, and an adsorbate can change it.", "The energies here count from a higher, metastable form."], "adsorption_energy_eV": {"r²SCAN+rVV10": -0.26, "rev-vdW-DF2": -0.19, "vdW-DF2": null}, "why_null": {"vdW-DF2": "It didn't keep this form in that functional. It is split into F4S (with no bond to the surface) and 2 × F (bonded to the surface's Si). Within the adsorbate 2 S–F bonds opened."}, "agreement": "The 2 functionals agree on the sign. They span 0.07 eV, or 27% of r²SCAN+rVV10's value.", "lower_product_from_another_start": {"about": "So in r²SCAN+rVV10 the whole adsorbate is at best metastable. The barrier to this wasn't calculated and may be high, and other products may lie lower.", "binding": "It is split into F3S (bonded to the surface's Ni) and 3 × F (bonded to the surface's Si). Within the adsorbate 3 S–F bonds opened.", "energy_from_the_same_zero_eV": {"r²SCAN+rVV10": -7.09, "rev-vdW-DF2": null, "vdW-DF2": -7.11}, "why_null": {"rev-vdW-DF2": "In that functional the slab distorted far from the adsorbate, so its energy isn't that of binding alone."}}, "in_r²SCAN+rVV10": {"geometry": {"about": "A bond here is a distance within 0.4 Å of the sum of two covalent radii, or 0.3 Å with H.", "binding": "No atom of it is within bonding distance of the surface, and it has no ordinary hydrogen bond.", "pair_that_comes_nearest_to_a_bond_ang": {"adsorbate F to surface Ni": 2.95}, "height_of_its_lowest_F_over_the_outermost_Ni_and_Si_ang": 2.81, "its_most_changed_bonds_free_and_adsorbed_ang": {"S–F": [[1.574, 1.581], [1.574, 1.578], [1.574, 1.578], [1.574, 1.571]]}, "largest_move_in_the_slab_but_for_H_ang": {"Si": 0.02}, "shortest_distance_to_its_periodic_images_ang": 7.96}, "parts_of_the_energy_eV": {"straining_the_slab": 0.0, "straining_the_adsorbate": 0.0, "joining_the_two_in_those_shapes": -0.26}, "rVV10's_term_within_the_whole_eV": -0.2, "bader_charges_e": {"net_on_the_adsorbate's_atoms": -0.06}, "dipole_of_the_free_adsorbate_debye": 0.0, "work_function_clean_and_covered_eV": [4.81, 4.68], "d_band_centre_of_the_clean_site_from_the_fermi_level_eV": {"Ni": -1.97}, "structure": {"about": "In Å, from the slab's nearest atom, with z along the outward normal.", "cell_ang": [[10.179, 0.0, 0.0], [0.0, 11.095, 0.0], [0.0, 0.0, 28.0]], "adsorbate": ["S -0.81 1.79 3.84", "F 0.32 2.57 3.06", "F -1.91 2.50 2.96", "F -0.90 2.96 4.89", "F -0.73 0.61 2.79", "F 0.29 1.08 4.72", "F -1.94 1.01 4.62"], "nearest_atoms_of_the_slab": ["Ni 0.00 0.00 0.00", "Si -3.39 1.42 0.00", "Si 1.71 1.42 0.00", "Si -0.84 4.16 0.00", "Ni -2.51 -0.75 -0.08", "Si -0.70 -2.23 -0.01", "Si -1.49 0.85 -1.45", "Ni -2.55 5.57 -0.01", "Ni -2.44 3.08 -1.38", "Ni 0.11 2.50 -1.38"]}}, "as_the_other_functionals_relaxed_it": {"rev-vdW-DF2": {"lattice_longer_by_percent": 0.9, "distance_from_its_F_to_Ni_ang": 3.19, "clean_slab's_largest_move_from_r²SCAN+rVV10's_scaled_one_ang": 0.5}}, "orbital_levels_from_the_vacuum_eV": {"about": "An empty level within 1.2 eV of the vacuum is left out.", "r²SCAN+rVV10": {"free_adsorbate": {"highest_filled": -10.69, "lowest_empty": -2.46}}}, "runs_below": "They are those on the slab with its adsorbate, and any that ran out of memory. The references' had like inputs, and are left out with their warnings. The first steps were stopped after six on purpose, which the DFT code can call a failure.", "run_times": ["relaxations with a learned potential, and not DFT (87 atoms): 31 s on one shared H100.", "search for poses with the learned potential PET-MAD-S 1.6.0 and D3 (87 atoms): 978 s on 16 vCPUs (AMD EPYC).", "r²SCAN+rVV10 first steps from several poses in the DFT code, 4 runs (87 atoms): 374 to 1,530 s each on 8 vCPUs (AMD EPYC, Intel Xeon).", "r²SCAN+rVV10 relaxation, 5 runs (87 atoms): 63 to 509 s each on 8 vCPUs (AMD EPYC, Intel Xeon).", "run in the DFT code that needed more memory: 511 s on 8 vCPUs (Intel Xeon).", "r²SCAN+rVV10 single point (87 atoms): 361 s on 16 vCPUs (Intel Xeon).", "r²SCAN+rVV10 single point, 4 runs (87 atoms): 301 to 646 s each on 8 vCPUs (AMD EPYC, Intel Xeon).", "rev-vdW-DF2 relaxation, 2 runs (87 atoms): 402 to 1,453 s each on 8 vCPUs (Intel Xeon).", "rev-vdW-DF2 single point, 2 runs (87 atoms): 105 to 115 s each on 8 vCPUs (AMD EPYC, Intel Xeon).", "vdW-DF2 relaxation, 2 runs (87 atoms): 419 to 573 s each on 8 vCPUs (AMD EPYC).", "vdW-DF2 single point, 2 runs (87 atoms): 114 to 297 s each on 8 vCPUs (AMD EPYC, Intel Xeon)."]}